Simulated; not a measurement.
{"kind": "a ferroelectric domain wall's energy and its barrier to moving", "material": "ZrO₂", "phase": "the polar orthorhombic phase (Pca2₁), with its long axis a, its polar and spacer layers of oxygen stacked along b, and its polar axis c. Its non-polar parent is taken as the cubic fluorite", "condition": "a bulk crystal strained across its polar axis, by +2% in both directions, with c relaxed, as in a film", "wall": "180° wall on (100), with the tetragonal pattern reversed and the polar layers in register", "domains": "B is A under the operation (a,b,−c) about a cation's site of the cubic fluorite. The tetragonal pattern is the oxygen columns' alternating shift along a.", "route": "As the wall moves, the threefold oxygens pass through the cations' plane, into the next tetrahedron along c.", "method": "Plane-wave PAW DFT at 0 K, with no applied field and no zero-point energy, in our DFT code, whose builds are named with the runs below. The main method is r²SCAN+rVV10, on whose forces the structures were relaxed. The periodic cell has 120 sites and two walls, and is 54 Å long. Its first two vectors are the single domain's, and its third was free, under that domain's own stress, so that the energies are enthalpies. The two domains were joined at a plane and relaxed, from 1 start. The learned potential PET-MAD then relaxed 15 shaken or shifted copies of one wall, and DFT tried 2 of the other forms that it found. The step is a climbing elastic band of 7 images, on which one wall moves by 2.69 Å to its next like place, everywhere at once. PET-MAD relaxed 4 starting paths, and DFT 1 of them, with steps that the potential proposed. For those starts and steps, a rough term for long-range electric fields was added to the potential. All that was done again in r²SCAN and PBEsol, each from its own relaxed crystal. The values in LDA and HSE06 are single points on the main method's structures, stretched to each one's own lattice, which tend to agree better than separate relaxations would. Our DFT code's energies are on a 4×4×1 k-mesh through Γ, where the relaxations had it shifted, at a cutoff of 540 eV (510 in HSE06). Its search for lower electronic states was on for each of those points, which were closed shells, without spin. A real wall moves far more easily, by small nuclei and with the help of heat.", "numerical_checks": "In a few early wurtzites and PbTiO₃, VASP's wall energies and barriers on the same structures lay within 3% of these. In 19 walls a search three times as wide changed no energy by over 0.1%, and lowered no barrier by over 3.4 mJ/m² (7%). In short cells of 17 wurtzites and PbTiO₃ the RPA's wall energies lay 3 to 14% over r²SCAN's, and its barriers within 9%. In AgI, CuI and CuBr its energies were 25 to 290% higher, and its barriers up to 41%. In nine fluorites its energies lay within 3%, but for the Pbca wall's, which were about 10 mJ/m² (35 to 71%) lower, and its barriers were up to 54% higher. In longer cells GaN's values moved by under 1%, and the energy and barrier of PbTiO₃'s 90° wall by 1.5 and 11%.", "series": ["The 180° wall on (100), with the tetragonal pattern reversed and the polar layers in register, moving so that the threefold oxygens pass through the cations' plane, into the next tetrahedron along c, in bulk ZrO₂ that is strained across its polar axis, changing the biaxial strain"], "lab_check": "No measured wall energy, barrier or binding energy was found for HfO₂ or ZrO₂, so these values are unchecked. Of the first twelve 180° walls calculated in Hf₀.₅Zr₀.₅O₂, the main method's lowest is the one that is locally Pbca, which is the one that has been imaged (PMC8814215). That is a weak test, since earlier calculations agree. A preprint's line scans find more La at two of HfO₂'s walls than in the domains (arXiv:2603.15041), and our mark, set beforehand, was that La paired with a vacancy binds by over 0.05 eV at more than half of the walls. It does so at four of the six that were calculated, one of them by only 0.07 eV, and the other two give no binding, since the vacancy hops. That too is weak, as it tests only a sign, and our rule for telling a hop was settled after those runs.", "wall_energy_mJ_per_m2": {"r²SCAN+rVV10": 316.1, "r²SCAN": 352.0, "PBEsol": 312.7, "LDA": 286.5, "HSE06": 384.3}, "energy_of_the_higher_form_that_the_plain_join_relaxed_to_mJ_per_m2": {"r²SCAN+rVV10": 322.5, "LDA": 295.7, "HSE06": 385.3}, "barrier_to_one_step_mJ_per_m2": {"r²SCAN+rVV10": 16.3, "r²SCAN": 13.4, "PBEsol": 13.9, "LDA": 22.4, "HSE06": 17.9}, "agreement": "The methods agree on the sign of the wall's energy, and span 25% of the largest value. The methods agree on the sign of the barrier, and span 40% of the largest value.", "frame": "The wall lies in the xy plane, with the domain A above it and B below, and a step moves it upwards, so that B grows. From the non-polar parent, A's cations are shifted against its anions towards +x, and B's towards −x, and at a 90° wall both towards +z as well. A row is a line of atoms along x.", "in_r²SCAN+rVV10": {"single_domain": {"lattice_Å": {"a": 5.377, "b": 5.162, "c": 5.025}, "tensile_stress_GPa": {"a": 7.7, "b": 8.5, "c": 0.0}, "change_of_polarisation_as_the_wall_passes_by_Berry_phases_µC_per_cm2": 139.9}, "expansion_across_the_wall_pm": -12, "offset_of_A's_cation_lattice_from_B's_along_x_and_y_pm": [-20, 0], "rows_across_the_wall": {"columns": "element, height above the wall (Å), shift along x (Å) from the middle of its four cations in the cubic parent", "rows": ["O -8.1 0.545", "O -8.1 0.000", "O -5.4 0.566", "O -5.4 0.000", "O -2.7 0.653", "O -2.7 -0.013", "O 0.0 -1.256", "O 0.0 0.000", "O 2.7 -0.653", "O 2.7 0.013", "O 5.4 -0.566", "O 5.4 0.000", "O 8.1 -0.545", "O 8.1 0.000"]}, "bonds_and_charges": {"about": "An ion's neighbours are the counter-ions within 1.27 times the mean of its three shortest bonds.", "in_a_domain": {"Zr": {"ions_by_number_of_neighbours": {"7": 4}, "shortest_mean_longest_bond_Å": [2.052, 2.181, 2.329], "least_and_most_Bader_charge": [2.69, 2.69]}, "O": {"least_and_most_Bader_charge": [-1.35, -1.34]}}, "within_2.9_Å_of_the_wall": {"O": {"least_and_most_Bader_charge": [-1.36, -1.33]}, "Zr": {"ions_by_number_of_neighbours": {"7": 4}, "shortest_mean_longest_bond_Å": [2.043, 2.19, 2.362], "least_and_most_Bader_charge": [2.68, 2.68]}}, "the_same_at_the_top_of_the_step": {"Zr": {"ions_by_number_of_neighbours": {"6": 1, "7": 3}, "shortest_mean_longest_bond_Å": [2.03, 2.18, 2.325], "least_and_most_Bader_charge": [2.68, 2.69]}, "O": {"least_and_most_Bader_charge": [-1.35, -1.32]}}}, "step": {"wall's_area_in_the_cell_Å2": 25.9, "images'_energies_meV": [0, 10, 23, 26, 18, 26, 23, 10, 0], "share_of_the_step's_dipole_by_formal_charges": [0.0, 0.12, 0.22, 0.29, 0.51, 0.72, 0.79, 0.89, 1.0], "furthest_move": "O, by 0.69 Å", "order": "The cell's 2 moving rows go partly out of step.", "field_that_would_tilt_every_image_below_the_start_to_first_order_MV_per_cm": 1.7}}, "in_r²SCAN": {"lattice_Å": {"a": 5.392, "b": 5.173, "c": 5.043}, "tensile_stress_GPa": {"a": 7.0, "b": 8.2, "c": 0.0}, "change_of_polarisation_as_the_wall_passes_by_Berry_phases_µC_per_cm2": 145.1}, "in_PBEsol": {"lattice_Å": {"a": 5.362, "b": 5.151, "c": 5.01}, "tensile_stress_GPa": {"a": 7.5, "b": 8.2, "c": 0.0}, "change_of_polarisation_as_the_wall_passes_by_Berry_phases_µC_per_cm2": 139.0}, "band_edges": {"about": "On the k-mesh, with the potentials lined up in the middles of the domains.", "r²SCAN+rVV10": {"gap_of_a_single_domain_eV": 4.402, "gap_of_the_cell_with_walls_eV": 4.031, "shifts_of_its_valence_and_conduction_edges_eV": [0.25, -0.12]}, "HSE06": {"gap_of_a_single_domain_eV": 5.525, "gap_of_the_cell_with_walls_eV": 5.147, "shifts_of_its_valence_and_conduction_edges_eV": [0.25, -0.13]}}, "structure_in_r²SCAN+rVV10": {"about": "The atoms within 5.5 Å of the plane where the domains were joined, in Å.", "cell": [[5.025, 0.0, 0.0], [0.0, 5.162, 0.0], [-0.072, -0.082, 53.532]], "atoms": ["Zr 0.100 -0.072 -5.162", "Zr 2.605 2.669 -5.490", "O 1.355 3.696 -3.878", "O 3.866 3.710 -4.110", "O -0.583 0.935 -3.331", "O 1.910 0.943 -4.613", "Zr 0.105 2.675 -2.481", "Zr 2.605 -0.079 -2.812", "O 1.340 4.099 -1.245", "O 3.852 4.033 -1.410", "O -0.462 1.705 -0.605", "O 1.963 1.689 -1.962", "Zr 0.111 -0.099 0.179", "Zr 2.590 2.656 -0.150", "O 1.248 3.473 1.344", "O 3.760 3.792 1.344", "O 0.238 0.787 2.083", "O 2.259 0.787 0.605", "Zr -0.094 2.656 2.838", "Zr 2.384 -0.099 2.509", "O 1.156 4.098 3.933", "O 3.669 4.032 4.099", "O 0.534 1.688 4.651", "O 2.959 1.705 3.294", "Zr 2.391 2.674 5.170"]}, "run_times": ["r²SCAN+rVV10 relaxation of the unit cell in our DFT code, with starts or steps proposed by the learned potential PET-MAD, and its Berry phases, 2 runs (12 atoms): 42 to 110 s each on 8 vCPUs (AMD EPYC).", "r²SCAN+rVV10 relaxations and elastic bands of a clean wall in our DFT code, with starts or steps proposed by the learned potential PET-MAD and a rough term for long-range fields (120 atoms): 2,960 s on 16 vCPUs (Intel Xeon).", "r²SCAN+rVV10 single points in our DFT code, with a search for lower electronic states (120 atoms): 596 s on 16 vCPUs (AMD EPYC).", "LDA relaxation of the unit cell in our DFT code, with starts or steps proposed by the learned potential PET-MAD, and its Berry phases, 2 runs (12 atoms): 42 to 56 s each on 8 vCPUs (AMD EPYC).", "LDA single points in our DFT code, with a search for lower electronic states (120 atoms): 203 s on 16 vCPUs (AMD EPYC).", "HSE06 relaxation of the unit cell in our DFT code, with starts or steps proposed by the learned potential PET-MAD, 2 runs (12 atoms): 51 to 61 s each on 8 vCPUs (AMD EPYC).", "HSE06 single points in our DFT code, with a search for lower electronic states (120 atoms): 107 s on one H200.", "r²SCAN relaxation of the unit cell in our DFT code, with starts or steps proposed by the learned potential PET-MAD, and its Berry phases, 2 runs (12 atoms): 49 to 111 s each on 8 vCPUs (AMD EPYC).", "r²SCAN relaxations and elastic bands of a clean wall in our DFT code, with starts or steps proposed by the learned potential PET-MAD and a rough term for long-range fields (120 atoms): 1,666 s on 16 vCPUs (AMD EPYC).", "r²SCAN single points in our DFT code, with a search for lower electronic states (120 atoms): 707 s on 16 vCPUs (AMD EPYC).", "PBEsol relaxation of the unit cell in our DFT code, with starts or steps proposed by the learned potential PET-MAD, and its Berry phases, 2 runs (12 atoms): 51 to 57 s each on 8 vCPUs (AMD EPYC).", "PBEsol relaxations and elastic bands of a clean wall in our DFT code, with starts or steps proposed by the learned potential PET-MAD and a rough term for long-range fields (120 atoms): 1,425 s on 16 vCPUs (AMD EPYC).", "PBEsol single points in our DFT code, with a search for lower electronic states (120 atoms): 219 s on 16 vCPUs (Intel Xeon)."]}